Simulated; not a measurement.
{"formula": "C18H15Cl3O2", "space_group": "P-1", "property": "band gap", "method": {"name": "HSE06, without phonons or spin–orbit coupling, but for the values that name the coupling", "program": "dft", "known_error": ""}, "notes": ["Coordinates of k are in the reciprocal axes of the conventional cell."], "caution": "The crystal's structure or ground state is in some doubt; see the notes after the results.", "values": {"band_gap_eV": 3.17, "gap_type": "direct", "valence_top_at": "zone-boundary point k = (0, 0.5, −0.5)", "conduction_bottom_at": "zone-boundary point k = (0, 0.5, −0.5)", "least_direct_gap_eV": 3.17, "band_gap_with_spin_orbit_eV": 3.17}, "structure": {"cell": {"a": 8.997, "b": 11.237, "c": 10.511, "alpha": 116.5, "beta": 113.02, "gamma": 97.51}, "sites": [["C", "2i", 0.0323, 0.3731, 0.3216], ["C", "2i", 0.0507, 0.2911, 0.3903], ["C", "2i", 0.0861, 0.3513, 0.2083], ["C", "2i", 0.1198, 0.1866, 0.3444], ["C", "2i", 0.1559, 0.2475, 0.1618], ["C", "2i", 0.1719, 0.1629, 0.2283], ["C", "2i", 0.2402, 0.3245, 0.8159], ["C", "2i", 0.2393, 0.0504, 0.1749], ["C", "2i", 0.2767, 0.0066, 0.051], ["C", "2i", 0.295, 0.8862, 0.4555], ["C", "2i", 0.3184, 0.8764, 0.2244], ["C", "2i", 0.3338, 0.8914, 0.0096], ["C", "2i", 0.3104, 0.8351, 0.5562], ["C", "2i", 0.3369, 0.8243, 0.3317], ["C", "2i", 0.3533, 0.8257, 0.0988], ["C", "2i", 0.3677, 0.722, 0.5353], ["C", "2i", 0.3968, 0.7117, 0.3128], ["C", "2i", 0.4121, 0.6614, 0.4141], ["H", "2i", 0.0088, 0.3077, 0.4786], ["H", "2i", 0.0259, 0.5476, 0.6458], ["H", "2i", 0.0748, 0.416, 0.1562], ["H", "2i", 0.1327, 0.1225, 0.3974], ["H", "2i", 0.2006, 0.2351, 0.0764], ["H", "2i", 0.2603, 0.0574, 0.9828], ["H", "2i", 0.2467, 0.3427, 0.7249], ["H", "2i", 0.2502, 0.9739, 0.4727], ["H", "2i", 0.279, 0.884, 0.6525], ["H", "2i", 0.3655, 0.3702, 0.9273], ["H", "2i", 0.395, 0.7359, 0.0663], ["H", "2i", 0.3967, 0.759, 0.864], ["H", "2i", 0.379, 0.6807, 0.613], ["H", "2i", 0.4301, 0.6612, 0.2182], ["H", "2i", 0.4581, 0.574, 0.3969], ["O", "2i", 0.2608, 0.9855, 0.2586], ["O", "2i", 0.3665, 0.8494, 0.8894], ["Cl", "2i", 0.1024, 0.4056, 0.8752], ["Cl", "2i", 0.1608, 0.1358, 0.7285], ["Cl", "2i", 0.4424, 0.5934, 0.812]], "relaxed_in": "r²SCAN+rVV10", "starting_structure": "a measured one from the Crystallography Open Database"}, "ground_state": {"method": "r²SCAN+rVV10", "program": "dft", "energy_above_hull_meV_per_atom": 191, "band_gap_eV": 2.57, "magnetic_order": "none"}, "notes_on_the_results": {"notes": ["The valence bands are as high at a point near k = (0.07, −0.45, 0.18), to within 0.01 eV.", "Spin–orbit coupling doesn't change the gap in r²SCAN on this structure, and so is taken not to change HSE06's.", "The remaining notes are on the crystal's structure and ground state.", "Its volume ends 9% smaller and its cell's a ends 10% shorter than in the measured structure from which it began. The calculation leaves out thermal and zero-point expansion."]}, "run_times": {"this_property": ["HSE06 single point with band energies (76 atoms, 12 k-points, bands at 8 k-points): 64 s on 32 vCPUs (Intel Xeon).", "r²SCAN single point, 2 runs (76 atoms): 11 s (12 k-points) and 77 s (64 k-points) on 16 vCPUs (Intel Xeon).", "r²SCAN single point with band energies, 3 runs (76 atoms, 12 k-points): from 14 s (bands at 15 k-points) to 88 s (bands at 82 k-points) on 16 vCPUs (Intel Xeon), summing to 2.8 min.", "r²SCAN+SOC single point with band energies (76 atoms, 12 k-points, with a search for the band edges over many further k-points): 49 s on 16 vCPUs (Intel Xeon).", "Together these used 1.9 vCPU-hours.", "Of these, the runs added for a study of the band edges with spin–orbit coupling (methods run: r²SCAN, r²SCAN+SOC) used 82 vCPU-minutes.", "A calculation may also rest on runs that weren't added for it."]}}